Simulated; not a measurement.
{"formula": "HfZrO4", "space_group": "P-1", "property": "a dopant's or impurity's charge states, levels and formation energy", "of": {"defect": "La on Hf's site"}, "series": ["Guests on Hf's site in HfZrO4 (P-1)", "La on Hf's site in different crystals"], "results": {"r²SCAN": {"method": {"name": "r²SCAN supercell at one k-point, searched from several starting structures in PBEsol, corrected for its size, and set against HSE06's band edges, with the energies of the states that are stable or nearly so from a larger supercell of 144 atoms", "program": "VASP 6.6.1 for the supercells and the alignment of the band edges, and our DFT code for the host's permittivities, gap in HSE06 and competing phases, with our own scripts for the search, the relaxations and the size correction", "known_error": "As it's run here, 23 levels of single acceptors were 0.20 eV from measured ones on average, or 48% of their mean depth, and mostly too deep. It gave no value for 1 more, which may be the harder ones. The tests of the method as it's run here weren't blind: the calculation, and our rules for which values count, were refined after results on those cases had been seen, though nothing was fitted to them. With earlier builds and no larger supercell, a blind test missed our pass mark on 15 acceptors, whose depths were 0.20 eV from measured ones on average (75% of the mean depth), and mostly too large. Localised holes have come out as much as 0.8 eV too deep, which for Zn in Ga₂O₃ was 108% of the measured depth. Formation energies were checked only for 8 interstitial 3d metals in Si, and were 0.43 eV (16%) from measured ones on average, and mostly too low.", "formation_energies": "They are VASP's, all lowered by 0.07 eV, which is our DFT code's difference from it on single points at a charge of −1, each with its own elements. That is because VASP's PAW files here are lighter."}, "values": {"host_band_gap_in_HSE06_eV": 5.38, "stable_charges": [1, 0, -1], "transition_levels": [{"charges": "+1/0", "rests_on": "the carrier's orbital in the distorted cell without it, which avoids self-interaction", "above_valence_band_eV": 0.8, "below_conduction_band_eV": 4.58}, {"charges": "0/-1", "rests_on": "the carrier's orbital in the distorted cell without it, which avoids self-interaction", "above_valence_band_eV": 0.96, "below_conduction_band_eV": 4.42, "kind": "hole localised at the defect"}], "formation_energy_with_fermi_level_at_valence_band_top_eV": {"+1": 2.2, "0": 2.99, "-1": 3.96}, "formation_energy_with_fermi_level_in_mid_gap_eV": 1.27, "growth_for_these_energies": {"favours_the_defect": "most", "chemical_potentials_from_elements_at_0_K_eV": {"La": -8.08, "Hf": -9.21}, "in_equilibrium_with": ["O₂ gas at 1000 K and 1 bar", "solid HfO₂ from the Materials Project", "solid La₂Hf₂O₇ from the Materials Project"]}, "unpaired_electrons": {"+1": 0, "0": 1, "-1": 0}, "capture_of_a_carrier": {"charge_before": 0, "captures": "electron", "zero_phonon_line_eV": 4.42, "relaxation_energy_eV": 1.25, "mean_phonon_energy_meV": 68, "huang_rhys_factor": 18.5, "classical_barrier_to_nonradiative_capture_eV": 2.0, "emission_peak_if_radiative_eV": 3.16, "emission_width_at_300_K_eV": 0.74}, "further_charges_may_be_stable": true}, "bader_charges": {"method": "Bader's partition of r²SCAN's density in our DFT code, on VASP's structures and spins, in units of e. They are usually much smaller than formal charges.", "by_the_cell's_charge": {"+1": {"guest": 2.15, "atom_that_it_replaces": 2.73, "nearest_neighbours": [{"element": "O", "count": 7, "mean_charge": -1.24, "in_the_perfect_crystal": -1.36}]}, "−1": {"guest": 2.13, "atom_that_it_replaces": 2.73, "nearest_neighbours": [{"element": "O", "count": 7, "mean_charge": -1.34, "in_the_perfect_crystal": -1.36}]}}}, "second_code": {"method": "Our DFT code repeated the stable states in r²SCAN as single points on VASP's structures and spins, with its own PAW files and its own energies of the elements. It then searched each for a lower electronic state, with the spin free and the atoms held. The structures, the band edges, any change in a larger supercell and any hydrogen-like estimate are taken from the first calculation, so those aren't checked. For a localised carrier only the closed shell at its structure was repeated, since its energy is taken from that.", "levels_above_valence_band": {"(+1/0)": {"VASP_eV": 0.8, "dft_eV": 0.85, "difference_as_percent_of_the_gap": 1.1}, "(0/−1)": {"VASP_eV": 0.96, "dft_eV": 0.97, "difference_as_percent_of_the_gap": 0.2}}, "formation_energy_from_the_elements_in_mid_gap": {"VASP_eV": 2.47, "dft_eV": 2.4, "difference_as_percent": -3.0}, "search_by_charge": {"+1": "It found no state more than 0.05 eV lower.", "−1": "It found no state more than 0.05 eV lower."}}}, "HSE06": {"method": {"name": "HSE06 supercell at one k-point, with the atoms relaxed from where r²SCAN left them after a search in PBEsol, and corrected for its size, with r²SCAN's changes of energy in a larger supercell of 144 atoms", "program": "Our DFT code, after the semilocal runs in VASP 6.6.1, with our own scripts for the search, the relaxations and the size correction", "known_error": "As it's run here, 22 levels of single acceptors were 0.12 eV from measured ones on average, or 29% of their mean depth. It gave no value for 2 more, which may be the harder ones. The tests of the method as it's run here weren't blind: the calculation, and our rules for which values count, were refined after results on those cases had been seen, though nothing was fitted to them. It usually binds a localised hole less deeply than the study in r²SCAN does."}, "values": {"host_band_gap_eV": 5.45, "stable_charges": [1, -1], "transition_levels": [{"charges": "+1/-1", "above_valence_band_eV": 1.0, "below_conduction_band_eV": 4.45}], "further_charges_may_be_stable": true}}, "DD-RSH-CAM": {"method": {"name": "DD-RSH-CAM supercell at one k-point, with the atoms relaxed from where r²SCAN left them after a search in PBEsol, and corrected for its size, with r²SCAN's changes of energy in a larger supercell of 144 atoms", "program": "Our DFT code, after the semilocal runs in VASP 6.6.1, with our own scripts for the search, the relaxations and the size correction", "known_error": "As it's run here, 20 levels of single acceptors were 0.53 eV from measured ones on average, or 122% of their mean depth, and mostly too deep. We count that as a miss. It gave no value for 4 more, which may be the harder ones. The tests of the method as it's run here weren't blind: the calculation, and our rules for which values count, were refined after results on those cases had been seen, though nothing was fitted to them. Localised holes have come out over 1 eV too deep, which for Li in MgO is over 150% of the measured depth."}, "values": {"host_band_gap_eV": 6.53, "stable_charges": [1, -1], "transition_levels": [{"charges": "+1/-1", "above_valence_band_eV": 1.68, "below_conduction_band_eV": 4.84}], "further_charges_may_be_stable": true}}}, "agreement": "The functionals r²SCAN, HSE06 and DD-RSH-CAM agree that this defect can turn positive (a donor level) or negative (an acceptor level), but not on its charges: in r²SCAN it is stable at a charge of +1, 0 and −1; in HSE06 and DD-RSH-CAM at +1 and −1. A level counts here however deep it is, and needn't dope the crystal. Further charges may be stable in each. The one level that can be compared is (+1/−1): HSE06 and DD-RSH-CAM put it 18% and 26% of the way up their gaps, and differ by 8% of the gap. These results aren't independent: the hybrids start from r²SCAN's structures and spins, or from each other's, and try no other charge, and r²SCAN takes HSE06's band edges.", "formation_energy_from_the_elements_in_mid_gap": {"about": "The guest comes from its element at 0 K, and any atom that it replaces returns to its own, so no compound limits their chemical potentials. The Fermi level is in the middle of HSE06's gap, and each method has its own lowest charge there. The elements have r²SCAN's structures and magnetic orders in each method, but for weak moments and moves worth under 0.05 eV, and any change that r²SCAN found in a larger supercell is added in each. Unless it's noted otherwise, the r²SCAN and rev-vdW-DF2 values are VASP's, shifted by our DFT code's difference from it on single points in r²SCAN. The HSE06 value comes from the same code and supercells as its levels, with no dispersion forces. The rev-vdW-DF2 value comes from single points in VASP on r²SCAN's structures and spins, at each charge within 0.5 eV of the lowest in r²SCAN. HSE06's and rev-vdW-DF2's formation energies haven't been checked against measurements. HSE06's value rests on elemental Hf and La, and a hybrid is poorly suited to a metal with partly filled d bands.", "r²SCAN": {"program": "VASP, shifted towards our DFT code", "charge": -1, "energy_eV": 2.4}, "HSE06": {"program": "our DFT code", "charge": -1, "energy_eV": 2.31, "by_charge_with_fermi_level_at_valence_band_top_eV": {"+1": 3.04, "−1": 5.04}}, "rev-vdW-DF2": {"program": "VASP, shifted towards our DFT code", "charge": -1, "energy_eV": 2.15}, "agreement": {"on_the_sign": "they agree", "spread_eV": 0.25, "spread_as_percent_of_the_mean_size": 11}}, "explaining_quantities": {"about": "These are for the first supercell, and the charges that came out stable, except those whose energy is only an estimate. Each functional relaxes from the last one's structure, and stops once it's predicted to gain under 8 meV more (16 in r²SCAN, after its first step), so distances may be a few hundredths of an Å off its own minimum, or still the last one's. One k-point can split bonds that should be equal, by as much as 6% for a soft centre in a narrow gap, and so a splitting of that size doesn't show a real distortion. A guest's move off its site may be false too. Orbitals are Kohn–Sham ones at the supercell's one k-point, which misses the band edges, and count from that functional's own valence-band top with no correction for the cell's charge, so they aren't transition levels. The nearest atoms needn't all be bonded.", "host_band_edges_on_r²SCAN's_structure_with_the_mean_potentials_aligned": {"r²SCAN": {"valence_band_top_eV": 0.0, "conduction_band_bottom_eV": 4.29}, "HSE06": {"valence_band_top_eV": -0.7, "conduction_band_bottom_eV": 4.68}}, "host_static_permittivity_in_r²SCAN_principal_values": [15.5, 19.6, 21.4], "r²SCAN": {"moments_and_shares": "within VASP's atomic spheres", "nearest_atoms_of_the_replaced_atom_Å": {"O": [2.04, 2.05, 2.13, 2.14, 2.15, 2.23, 2.25]}, "by_charge": {"+1": {"nearest_atoms_Å": {"O": [2.24, 2.29, 2.36, 2.45, 2.47, 2.48, 2.61]}, "guest_off_its_site_Å": 0.29, "largest_move_of_a_host_atom_Å": 1.56, "the_cell's_moment_μB": 0, "highest_filled_orbital": {"eV": -0.04, "percent_on_the_guest": 1}, "lowest_empty_orbital": {"eV": 3.83, "percent_on_the_guest": 9}}, "0": {"nearest_atoms_Å": {"O": [2.24, 2.3, 2.32, 2.39, 2.42, 2.44, 2.45]}, "guest_off_its_site_Å": 0.19, "largest_move_of_a_host_atom_Å": 0.49, "percent_of_the_trapped_carrier_on_the_guest": 7}, "-1": {"no_atom_moved_in_this_functional": true, "nearest_atoms_Å": {"O": [2.23, 2.25, 2.31, 2.4, 2.41, 2.42, 2.45]}, "guest_off_its_site_Å": 0.12, "largest_move_of_a_host_atom_Å": 0.3, "the_cell's_moment_μB": 0, "highest_filled_orbital": {"eV": -0.03, "percent_on_the_guest": 0}, "lowest_empty_orbital": {"eV": 4.52, "percent_on_the_guest": 1}}}}, "HSE06": {"moments_and_shares": "Hirshfeld's and Voronoi's, in our DFT code", "nearest_atoms_of_the_replaced_atom_Å": {"O": [2.05, 2.06, 2.14, 2.14, 2.16, 2.24, 2.25]}, "by_charge": {"+1": {"nearest_atoms_Å": {"O": [2.24, 2.29, 2.36, 2.45, 2.45, 2.47, 2.61]}, "guest_off_its_site_Å": 0.28, "largest_move_of_a_host_atom_Å": 1.56, "the_cell's_moment_μB": 0, "highest_filled_orbital": {"eV": -0.05, "percent_on_the_guest": 1}, "lowest_empty_orbital": {"eV": 5.3, "percent_on_the_guest": 12}}, "-1": {"nearest_atoms_Å": {"O": [2.24, 2.26, 2.31, 2.39, 2.42, 2.42, 2.43]}, "guest_off_its_site_Å": 0.12, "largest_move_of_a_host_atom_Å": 0.29, "the_cell's_moment_μB": 0, "highest_filled_orbital": {"eV": -0.03, "percent_on_the_guest": 0}, "lowest_empty_orbital": {"eV": 5.7, "percent_on_the_guest": 1}}}}, "DD-RSH-CAM": {"moments_and_shares": "Hirshfeld's and Voronoi's, in our DFT code", "nearest_atoms_of_the_replaced_atom_Å": {"O": [2.05, 2.06, 2.13, 2.14, 2.15, 2.26, 2.26]}, "by_charge": {"+1": {"nearest_atoms_Å": {"O": [2.23, 2.3, 2.35, 2.44, 2.46, 2.45, 2.61]}, "guest_off_its_site_Å": 0.27, "largest_move_of_a_host_atom_Å": 1.53, "the_cell's_moment_μB": 0, "highest_filled_orbital": {"eV": -0.05, "percent_on_the_guest": 0}, "lowest_empty_orbital": {"eV": 6.36, "percent_on_the_guest": 13}}, "-1": {"nearest_atoms_Å": {"O": [2.24, 2.26, 2.31, 2.39, 2.41, 2.43, 2.43]}, "guest_off_its_site_Å": 0.12, "largest_move_of_a_host_atom_Å": 0.29, "the_cell's_moment_μB": 0, "highest_filled_orbital": {"eV": -0.03, "percent_on_the_guest": 0}, "lowest_empty_orbital": {"eV": 6.77, "percent_on_the_guest": 1}}}}}, "structure": {"host": {"relaxed_in": "r²SCAN", "relaxed_by": "our DFT code", "cell": {"a": 5.133, "b": 5.204, "c": 5.312, "alpha": 89.89, "beta": 80.57, "gamma": 89.85}, "sites": [["Hf", "2i", 0.2229, 0.4587, 0.2084], ["Zr", "2i", 0.2246, 0.0427, 0.7095], ["O", "2i", 0.0505, 0.7554, 0.9784], ["O", "2i", 0.052, 0.7403, 0.4782], ["O", "2i", 0.4289, 0.167, 0.3435], ["O", "2i", 0.4318, 0.3345, 0.8447]], "starting_structure": "an ordered model of a disordered alloy, made by putting other elements into a structure from the Materials Project or the Crystallography Open Database and relaxing it with the learned potential PET-OMat"}, "defect_in_r²SCAN": {"supercell_vectors_Å": [[-6.006, 5.199, -5.218], [-6.042, -5.209, -5.214], [-3.35, 0.023, 10.493]], "the_16_nearest_atoms_from_the_guest_by_charge_Å": {"+1": [["O", 1.02, -1.88, 0.65], ["O", -0.99, 1.45, 1.47], ["O", 0.69, -0.79, -2.12], ["O", -1.45, 1.47, -1.33], ["O", -1.38, -1.23, 1.63], ["O", -1.78, -1.31, -1.12], ["O", 1.0, 2.34, -0.54], ["O", 1.87, 1.55, 1.96], ["Hf", 2.4, 0.15, -2.5], ["Zr", 0.25, -2.39, 2.54], ["Zr", -2.48, 2.45, 0.34], ["Zr", -0.57, -2.31, -2.67], ["O", 0.95, 3.42, 0.49], ["Hf", -2.0, 0.24, 2.98], ["O", 1.15, 1.7, -2.98], ["Hf", -2.86, 0.24, -2.24]], "0": [["O", 1.05, -1.87, 0.66], ["O", -0.89, 1.5, 1.51], ["O", 2.08, 0.93, -0.43], ["O", 0.7, -0.75, -2.16], ["O", -1.32, 1.56, -1.3], ["O", -1.76, -1.28, -1.11], ["O", -1.33, -1.19, 1.68], ["Hf", 2.4, 0.27, -2.41], ["Zr", 0.33, -2.32, 2.57], ["Zr", -2.38, 2.53, 0.39], ["O", 2.03, 1.82, 2.24], ["Zr", -0.54, -2.28, -2.67], ["Hf", -2.78, 0.32, -2.2], ["Hf", -1.91, 0.33, 3.02], ["Zr", -2.33, -2.7, 0.37], ["O", 1.5, -0.73, 3.22]], "-1": [["O", 1.97, 0.97, -0.4], ["O", 1.11, -1.84, 0.67], ["O", -0.82, 1.52, 1.53], ["O", 0.77, -0.74, -2.15], ["O", -1.27, 1.58, -1.3], ["O", -1.73, -1.28, -1.12], ["O", -1.27, -1.19, 1.72], ["Hf", 2.47, 0.34, -2.3], ["Zr", -2.32, 2.55, 0.4], ["Zr", 0.4, -2.29, 2.59], ["Hf", -2.71, 0.33, -2.22], ["Zr", -0.49, -2.24, -2.68], ["Zr", -2.26, -2.69, 0.38], ["Hf", -1.84, 0.36, 3.04], ["O", -3.45, 0.95, -0.28], ["O", 2.13, 1.86, 2.28]]}}}, "notes": {"on all the methods": ["Charges from +1 to −1 were calculated, in a supercell of 72 atoms whose images lie 9.5 Å apart. There, at one mean-value k-point, away from Γ, VASP relaxed 62 defect structures with PBEsol, and then, with r²SCAN, the best at each charge that the defect held. A relaxation stops, often at its first step in the second functional, once it is predicted to gain under 4 meV more in the first or 8 meV in the second (16 after its first step), and that gain is counted. One that runs out of steps may have up to 50 meV left. The size correction (after Kumagai and Oba) uses a static permittivity of 16 to 21 by axis. Of the structures in PBEsol, 16 began from random distortions, at charges of +1 and −1, and eleven of these came to no usable end. Where PBEsol left other forms near the best there, the lowest few were relaxed in r²SCAN too. Last, at +1, 16 in PBEsol began with two of the host's O atoms joined, which led to a lower state at a charge of +1. That stage, with its finds carried to nearby charges, lowered the first supercell's own state by 0.20 eV at +1.", "The search didn't go past a charge of +1, at which two O are bonded to each other. Such a state can often take a further hole, so a higher charge may be stable.", "This La has no valence electron left to give once the defect's charge is −1, so at +1 the further holes are on the host's atoms.", "Only the nearest neighbours are listed, so longer bonds may be left out.", "Every value leaves out spin–orbit coupling, which in r²SCAN hardly changes the host's gap.", "The host was relaxed with its symmetry kept. On a coarser k-mesh that both codes took, VASP's gap with the supercell's PAW files differs from our DFT code's in HSE06 by −0.027 eV (−0.5%), and in DD-RSH-CAM by −0.047 eV (−0.7%). The conduction-band bottom is set by our DFT code's gap, so depths below it from VASP's cells would change by as much against VASP's own.", "DD-RSH-CAM's share of exact exchange comes from the electronic permittivity in r²SCAN, and wasn't made self-consistent. Fitted to the screening in the random-phase approximation on r²SCAN's bands, its inverse range is 1.49 Å⁻¹.", "The search can still miss a lower structure. In 91 settled defects of a random sample, twelve further random starting structures at each charge that they held lowered the least energy at some Fermi level by over 0.1 eV in 11, in r²SCAN's first supercell. The median of those falls was 0.4 eV (17% of the gap), and the largest 1.9 eV. Counting unstable charges too, 27 of 424 states fell by over 0.1 eV. This record's values include no such further random structures.", "At a charge of +1, the search's last stage replaced its earlier state, for a gain of under 0.5 eV. That earlier state could still be the lower in a larger supercell or a hybrid.", "To scale any error here, 0.1 eV is 1.9% of this crystal's gap in HSE06. The tests and other runs of ours that the methods' notes cite mostly used earlier builds of the programs."], "on r²SCAN": ["Aligned by the mean electrostatic potential, HSE06's valence-band top lies 0.70 eV below r²SCAN's, and its conduction-band bottom 0.39 eV above r²SCAN's, whose gap is 4.29 eV with the supercell's settings. Unless it is said below, a deep level stays put while those edges move, so its depth changes by that edge's shift.", "With r²SCAN, VASP also relaxed the states that are stable or nearly so in a larger supercell, of 144 atoms whose images lie 12.4 Å apart, and corrected them likewise. That changed their energies by +0.04 eV at +1, −0.06 eV at 0 with the hole trapped and −0.08 eV at −1. The results include those changes, while the structures and the relaxation that follows a capture are the first cell's. Any other charge takes the change of the nearest one that was repeated without a trapped carrier. Counting from the valence-band top, the first cell alone gave (+1/0) at 0.90 eV; (0/−1) at 0.99 eV. A still larger cell might move (+1/0) by up to as much again, either way.", "At the level (0/−1) the hole is localised on a pair of O that were 2.42 Å apart. Its energy is taken from the orbital that it empties, in the distorted cell with that orbital filled, since r²SCAN would spread it out, and moves with the valence-band top from r²SCAN to HSE06.", "At a charge of −1, it has 7 O at 2.23 to 2.45 Å, where Hf had 7 O at 2.04 to 2.25 Å. At a charge of +1, it has 7 O at 2.24 to 2.61 Å, where Hf had 7 O at 2.04 to 2.25 Å, and lies 0.3 Å off the site, and one O atom has moved 1.6 Å off its site, and two O have formed a bond of 1.49 Å. At a charge of 0 the defect has the localised hole. It is shared by two O, which close from 2.42 to 2.12 Å and hold 44% and 34% of its orbital.", "At a charge of 0 the defect can capture an electron from the conduction-band bottom, which frees 4.42 eV. The atoms then move, by 2.8 amu^½ Å in mass-weighted distance, and give 1.25 eV to phonons, so the emission peaks at 3.16 eV. Of that relaxation, 0.28 eV is the correction for the cell's size, mostly for the ions' polarisation beyond it. The motion and its forces are only those within the cell. By the forces that set off that motion, the phonons' mean energy is 68 meV, and so the Huang–Rhys factor is 18. That makes the band 0.69 eV wide at half its height in the cold, and 0.74 eV at 300 K. The two states' parabolas cross 2.0 eV up, which is the classical barrier to capture without light. Any error in HSE06's gap passes into these energies. Stiff modes rule the phonons' mean energy, so the Huang–Rhys factor is a lower bound. The electron is taken from its band's edge, though by this method it first traps itself in this crystal, by 0.17 eV, which would lower the zero-phonon line by as much. In our tests of an earlier version of this method in GaN, emission peaks were 0.15 to 0.9 eV too low, or 4 to 26% of its gap.", "Where La has a partly filled d or f shell, its levels are less sure, since r²SCAN misplaces such a shell.", "By this method a hole also traps itself in the perfect crystal, by 0.35 eV, so no more than the rest of its depth binds it to the defect.", "O₂ is taken as no richer than at 1000 K and 1 bar, and all else is at 0 K. With the Fermi level less than 1.42 eV below the conduction-band bottom its energy is below zero, so it would form until it had pushed the Fermi level back.", "The charge 0 is stable by only 0.08 eV, which is within this method's error, so it may not be stable at all. HSE06 often makes so wide a gap too narrow, by a few tenths of an eV or, in the widest, by over 2 eV, so levels may lie further from one edge or both than is given, and one just inside the true gap may be missed. The edges' error also passes into the formation energies of charged states, and of those with a shallow or localised carrier.", "The chemical potentials rest on energies at 0 K in r²SCAN, by our DFT code, of the elements, the host and any competing phases, each relaxed within its symmetry and searched for lower magnetic states in small cells. Those phases were picked from lists of known and predicted crystals by earlier calculations and learned potentials' estimates, so one may have been missed. Unmeasured cells that seem to be only the host with a little of the guest weren't counted."], "on HSE06": ["Our DFT code then relaxed the perfect cell and three of the defect's structures in HSE06, on the same lattice. The perfect cell's atoms moved by up to 0.02 Å, which gained 0.10 eV, and the defect's structures were given the same moves beforehand. The valence-band top and the gap of 5.45 eV are HSE06's by our DFT code for the crystal's own cell, whose atoms were relaxed likewise, but on a k-mesh and with its symmetry kept. That widened the gap by 0.07 eV.", "At each structure's end our DFT code searched for a lower electronic state, with the net spin free. The atoms were held in that search, so it can miss a state that is lower only once they have moved. For the states that count it found none more than 0.03 eV lower.", "With r²SCAN, VASP also relaxed the states that are stable or nearly so in a larger supercell, of 144 atoms whose images lie 12.4 Å apart, and corrected them likewise. That changed their energies by +0.04 eV at +1, −0.06 eV at 0 and −0.08 eV at −1. HSE06 wasn't run in that cell, and its energies at those charges are given the same changes. A still larger cell might move a level by up to as much again, either way. Any other charge takes the change of the nearest one that was repeated without a trapped carrier. Where its own hole is spread and not trapped, that state takes the change of the one without it.", "As the Fermi level rises through the gap, the defect's charge goes from +1 to −1. (+1/−1) lies 1.00 eV above the valence-band top and 4.45 eV below the conduction-band bottom. It takes more than one electron at once (negative U), and there the charge 0 lies 0.23 eV higher.", "Counting from the valence-band top, the study from r²SCAN's energies, in HSE06's gap of 5.38 eV on r²SCAN's structure, has (+1/0) at 0.80 eV; (0/−1) at 0.96 eV. That study's energy at a charge of 0 isn't plain r²SCAN's, whose self-interaction tends to spread a carrier. The trapped hole's energy is taken from its orbital, as calculated in the same structure without that carrier.", "At a charge of −1, it has 7 O at 2.24 to 2.43 Å, where Hf had 7 O at 2.05 to 2.25 Å. At a charge of +1, it has 7 O at 2.24 to 2.61 Å, where Hf had 7 O at 2.05 to 2.25 Å, and lies 0.3 Å off the site, and one O atom has moved 1.6 Å off its site, and two O have formed a bond of 1.45 Å.", "The defect's own relaxation in HSE06 gained 0.06 eV at +1, 0.02 eV at 0 and 0.01 eV at −1. With self-interaction taken out, the study in r²SCAN traps a hole 0.96 eV from the valence-band top, at a charge of 0. Methods can differ by half an eV or more on such a carrier, even on one structure.", "The following capture's numbers are only for information, and aren't settled, since one of its two states isn't counted as stable. At a charge of 0 the defect can capture an electron from the conduction-band bottom, which frees 4.69 eV. The atoms then move, by 3.1 amu^½ Å in mass-weighted distance, and give 1.45 eV to phonons, so the emission peaks at 3.24 eV. Of that relaxation, 0.25 eV is the correction for the cell's size, mostly for the ions' polarisation beyond it. The motion and its forces are only those within the cell. By the forces that set off that motion, the phonons' mean energy is 69 meV, and so the Huang–Rhys factor is 21. That makes the band 0.75 eV wide at half its height in the cold, and 0.80 eV at 300 K. The two states' parabolas cross 1.8 eV up, which is the classical barrier to capture without light. Any error in HSE06's gap passes into these energies. This capture is at the level (0/−1), 0.76 eV above the valence-band top and 4.69 eV below the conduction-band bottom. That isn't among the levels above, since the state at a charge of 0 misses being stable by 0.23 eV where it comes nearest. In that state, with one unpaired electron and 87% of the atoms' spin on two O, it has 7 O at 2.24 to 2.44 Å, where Hf had 7 O at 2.05 to 2.25 Å.", "Where La has a partly filled d or f shell, its levels are less sure, since its starting structures and spins come from semilocal functionals, and a hybrid too can misplace such a shell.", "HSE06 often makes so wide a gap too narrow, by a few tenths of an eV or, in the widest, by over 2 eV, so levels may lie further from one edge or both than is given, and one just inside the true gap may be missed."], "on DD-RSH-CAM": ["Our DFT code then relaxed the perfect cell and three of the defect's structures in DD-RSH-CAM, on the same lattice. The perfect cell's atoms moved by up to 0.06 Å, which gained 0.20 eV, and the defect's structures were given the same moves beforehand. The valence-band top and the gap of 6.53 eV are DD-RSH-CAM's by our DFT code for the crystal's own cell, whose atoms were relaxed likewise, but on a k-mesh and with its symmetry kept. That widened the gap by 0.14 eV. DD-RSH-CAM's share of exact exchange falls from 100% at short range to 21% at long range, which is the inverse of the crystal's electronic permittivity, and is half way between at 0.3 Å. Where a band edge is made of d levels whose shell isn't full, DD-RSH-CAM's gap can be far too wide: by 1 to 3 eV in the monoxides from MnO to NiO (Liu et al., 2020, J. Phys.: Condens. Matter 32, 015502). In our tests it is 0.7 eV too wide in TiO₂, whose shell is empty, and in LiCoO₂, whose cobalt has no moment, it is 6.5 eV where HSE06 gives 4.2.", "At each structure's end our DFT code searched for a lower electronic state, with the net spin free. The atoms were held in that search, so it can miss a state that is lower only once they have moved. For the states that count it found none more than 0.03 eV lower.", "With r²SCAN, VASP also relaxed the states that are stable or nearly so in a larger supercell, of 144 atoms whose images lie 12.4 Å apart, and corrected them likewise. That changed their energies by +0.04 eV at +1, −0.06 eV at 0 and −0.08 eV at −1. DD-RSH-CAM wasn't run in that cell, and its energies at those charges are given the same changes. A still larger cell might move a level by up to as much again, either way. Any other charge takes the change of the nearest one that was repeated without a trapped carrier. Where its own hole is spread and not trapped, that state takes the change of the one without it.", "As the Fermi level rises through the gap, the defect's charge goes from +1 to −1. (+1/−1) lies 1.68 eV above the valence-band top and 4.84 eV below the conduction-band bottom. It takes more than one electron at once (negative U), and there the charge 0 lies 0.16 eV higher.", "Counting from the valence-band top, the study from r²SCAN's energies, in HSE06's gap of 5.4 eV, has (+1/0) at 0.80 eV; (0/−1) at 0.96 eV. That puts (+1/0) 4.58 eV and (0/−1) 4.42 eV below HSE06's conduction-band bottom. That study's energy at a charge of 0 isn't plain r²SCAN's, whose self-interaction tends to spread a carrier. The trapped hole's energy is taken from its orbital, as calculated in the same structure without that carrier.", "At a charge of −1, it has 7 O at 2.24 to 2.43 Å, where Hf had 7 O at 2.05 to 2.26 Å. At a charge of +1, it has 7 O at 2.23 to 2.61 Å, where Hf had 7 O at 2.05 to 2.26 Å, and lies 0.3 Å off the site, and one O atom has moved 1.5 Å off its site, and two O have formed a bond of 1.43 Å.", "The defect's own relaxation in DD-RSH-CAM gained 0.19 eV at +1, 0.04 eV at 0 and 0.01 eV at −1. With self-interaction taken out, the study in r²SCAN traps a hole 0.96 eV from the valence-band top, at a charge of 0. Methods can differ by half an eV or more on such a carrier, even on one structure.", "The following capture's numbers are only for information, and aren't settled, since one of its two states isn't counted as stable. At a charge of 0 the defect can capture an electron from the conduction-band bottom, which frees 5.01 eV. The atoms then move, by 3.2 amu^½ Å in mass-weighted distance, and give 1.61 eV to phonons, so the emission peaks at 3.40 eV. Of that relaxation, 0.26 eV is the correction for the cell's size, mostly for the ions' polarisation beyond it. The motion and its forces are only those within the cell. By the forces that set off that motion, the phonons' mean energy is 71 meV, and so the Huang–Rhys factor is 23. That makes the band 0.79 eV wide at half its height in the cold, and 0.85 eV at 300 K. The two states' parabolas cross 1.8 eV up, which is the classical barrier to capture without light. Any error in DD-RSH-CAM's gap passes into these energies. This capture is at the level (0/−1), 1.52 eV above the valence-band top and 5.01 eV below the conduction-band bottom. That isn't among the levels above, since the state at a charge of 0 misses being stable by 0.16 eV where it comes nearest. In that state, with one unpaired electron and 88% of the atoms' spin on two O, it has 7 O at 2.23 to 2.44 Å, where Hf had 7 O at 2.05 to 2.26 Å.", "Where La has a partly filled d or f shell, its levels are less sure, since its starting structures and spins come from semilocal functionals, and a hybrid too can misplace such a shell."]}, "run_times": ["HSE06 single point, with a search for lower states, in our DFT code, 2 runs (72 atoms): 324 to 518 s each on 8 vCPUs (AMD EPYC, Intel Xeon).", "HSE06 relaxation, with a search for lower states, in our DFT code, 4 runs (72 atoms): 307 to 1,665 s each on 8 vCPUs (AMD EPYC, Intel Xeon).", "HSE06 band edges of the host in our DFT code (12 atoms): 26 s on 16 vCPUs (AMD EPYC).", "HSE06 relaxation of the host's own cell in our DFT code (12 atoms): 180 s on 8 vCPUs (Intel Xeon).", "HSE06 band edges of the host in our DFT code (12 atoms): 40 s on 8 vCPUs (AMD EPYC).", "DD-RSH-CAM single point, with a search for lower states, in our DFT code, 2 runs (72 atoms): 356 to 738 s each on 8 vCPUs (AMD EPYC).", "DD-RSH-CAM relaxation, with a search for lower states, in our DFT code, 4 runs (72 atoms): 609 to 4,694 s each on 8 vCPUs (AMD EPYC, Intel Xeon).", "DD-RSH-CAM band edges of the host in our DFT code (12 atoms): 32 s on 16 vCPUs (AMD EPYC).", "DD-RSH-CAM relaxation of the host's own cell in our DFT code (12 atoms): 278 s on 8 vCPUs (Intel Xeon).", "DD-RSH-CAM band edges of the host in our DFT code (12 atoms): 132 s on 8 vCPUs (AMD EPYC).", "HSE06 single point of a reference in our DFT code, 2 runs (2 to 4 atoms): 61 to 67 s each on 8 vCPUs (AMD EPYC).", "r²SCAN single point, with a search for lower states, in our DFT code, 4 runs (72 atoms): 38 to 131 s each on 8 vCPUs (AMD EPYC, Intel Xeon).", "r²SCAN single point of a reference in our DFT code, 2 runs (2 to 4 atoms): 5 to 7 s each on 8 vCPUs (AMD EPYC)."]}